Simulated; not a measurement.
{"formula": "Li3CrH6", "space_group": "R-3c", "property": "electric field gradients and quadrupole couplings", "method": {"name": "r²SCAN", "program": "dft", "known_error": "In our tests on 74 crystals, none a known magnet or with a U, 83 quadrupole couplings lay typically 10% from the measured ones, but small ones can be far off, and in four salts with nearly degenerate d orbitals Fe's Mössbauer splittings were mostly 1.6 to 3 times too large."}, "notes": ["The gradients are for atoms at rest. Vzz is the tensor's principal value of largest size. A coupling is the size of eQVzz/h, for the isotope's tabulated quadrupole moment Q (Stone, IAEA, INDC(NDS)-0833, 2021).", "The gradients are those of the magnetic state, whose order, uneven filling of the orbitals or slight distortion can give a site a gradient or an asymmetry that the structure's symmetry forbids. Where it makes a site's atoms differ, the largest is given. An NQR line leaves out the hyperfine field of that order, which would split it.", "Our tests had no ²H.", "The remaining notes are on the crystal's structure and ground state.", "r²SCAN can choose the wrong magnetic order, or give one to a crystal that really has none."], "caution": "The crystal's structure or ground state is in some doubt; see the notes after the results.", "values": {"sites": {"Li": {"Vzz_1e21_V_per_m2": -0.109, "asymmetry": 0.77, "Vzz_axis": "at right angles to c (towards a neighbouring H)", "isotope": "7Li", "quadrupole_coupling_size_MHz": 0.106, "highest_NQR_line_MHz": 0.058}, "Cr": {"Vzz_1e21_V_per_m2": 0.74, "asymmetry": 0.0, "isotope": "53Cr", "quadrupole_coupling_size_MHz": 2.7, "highest_NQR_line_MHz": 1.35}, "H": {"Vzz_1e21_V_per_m2": 0.81, "asymmetry": 0.28, "isotope": "2H", "quadrupole_coupling_size_MHz": 0.056, "highest_NQR_line_MHz": 0.046}}}, "structure": {"cell": {"a": 8.019, "c": 9.655}, "sites": [["Li", "18e", 0.3041, 0, 0.25], ["Cr", "6b", 0, 0, 0], ["H", "36f", 0.0597, 0.2027, 0.4065]], "relaxed_in": "r²SCAN", "starting_structure": "a calculated one from the Alexandria database"}, "ground_state": {"method": "r²SCAN", "program": "dft", "energy_above_hull_meV_per_atom": 23, "magnetic_order": "antiferromagnetic"}, "notes_on_the_results": {"notes": ["The remaining notes are on the crystal's structure and ground state.", "The crystal lies 23 meV per atom above another structure of this formula, one from our own calculations in space group R-3.", "Without a U, the gap in r²SCAN of a compound with moments on an open d shell can be several times too narrow."]}, "run_times": {"this_property": ["r²SCAN single point with electric field gradients (40 atoms, 128 k-points, spin-polarised): 12 s on 16 vCPUs (Intel Xeon)."]}}